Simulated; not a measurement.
{"reaction": "GaMe3(py) → GaMe3 + pyridine", "what": "Loss of py from trimethyl(pyridine)gallium as a neutral molecule, in the gas", "ligands": {"Me": "methyl", "py": "pyridine"}, "about": "Each species is calculated as one uncharged molecule in vacuum, in its lowest form found, whatever its form in a real solid, liquid or vapour. Molecules are chosen to fill series, and some have never been made.", "series": ["Loss of py from MMe3(py) as a neutral molecule, in the gas", "Loss of L from GaMe3L as a neutral molecule, in the gas", "Loss of py from Ga(py)Z3 as a neutral molecule, in the gas"], "method": {"program": "The DFT code, in Gaussian basis sets, with all electrons and scalar relativity (X2C).", "structures": "Shapes, conformers and spins were searched with the learned potential OrbMol-v2. The lowest few of each spin were then relaxed in PBE0-D3(BJ), which also gave the harmonic vibrations. That used x2c-TZVPPall on C and H, and the energies' basis on other atoms.", "energies": "Single points on those structures, each with a search for lower electronic states, in x2c-TZVPPall (quadruple zeta from K on) with added diffuse functions, and with no counterpoise correction. Open shells are unrestricted, and so is a singlet where that lowers it. Each species has the spin that is lowest in ωB97M-V, which is the main method. ωB97M(2) is a double hybrid.", "CCSD(T)": "On restricted Hartree–Fock orbitals, in x2c-TZVPPall, plus MP2's change on going to x2c-QZVPPall with added diffuse functions. Hf to Hg instead have cc-pwCVTZ-PP and cc-pwCVQZ-PP, with core potentials. The valence is correlated, with any shells just under it, and the rest is frozen. It isn't extrapolated to a complete basis.", "thermal_terms": "An ideal gas at 1 bar, of rigid rotors with PBE0-D3(BJ)'s unscaled harmonic vibrations. The entropy of modes under about 100 cm⁻¹ is damped by Grimme's formula. Only one conformer counts, so entropies and free energies of floppy molecules are rough. All the methods share these terms, and the spin–orbit shift.", "charges_and_bond_orders": "Intrinsic charges and spin populations come from the DFT code's own form of intrinsic atomic orbitals, and bond orders are Wiberg–Mayer indices in similar orbitals.", "spin_orbit_coupling": "Only degenerate radicals' first-order lowering is counted, from their PBE0 orbitals, or for a free atom from the DFT code's built-in PBE atom."}, "check_against_measurements": "On 25 measured binding enthalpies of neutral ligands (mostly CO on transition metals, and amines and ethers on group 13), ωB97M-V is off by a mean of 13 kJ/mol (12%), and misses the marks that were set beforehand. Its changes between like molecules are 52% off, and 23 of the 27 clear ones have the right sign. The other methods' mean errors are PBE0-D3(BJ) 14% (a miss), r²SCAN-D4 17% (a miss), ωB97M(2) 27% (a miss), CCSD(T) 9.9% on 18. CCSD(T)'s leaves out 2 cases with a free Cu atom or opposed spins, withheld by a rule made after this check showed that such values can be far off.", "check_of_the_search": "Of 139 random reactions that were searched again, with 2.5 times the effort and other random starts, 0 of 263 species and 2 of 32 saddles came out over 4 kJ/mol lower. The largest fall in a barrier was 41 kJ/mol (13%). The reaction enthalpies moved by a mean of 0.1 kJ/mol (0.04%). That leaves out 1 whose repeat hadn't ended.", "products_less_reactants": {"enthalpy_at_298_K_kJ_per_mol": {"ωB97M-V": 76.1, "PBE0-D3(BJ)": 75.5, "r²SCAN-D4": 79.7, "ωB97M(2)": 80.4, "CCSD(T)": 81.7}, "agreement": "The 5 values agree on its sign. They span 6 kJ/mol, or 8% of ωB97M-V's.", "its_parts_kJ_per_mol": {"ωB97M-V electronic energy": 82.7, "spin–orbit shift": 0.0, "PBE0-D3(BJ) zero-point energy": -6.9, "heating to 298 K": 0.3}, "PBE0-D3(BJ)_entropy_at_298_K_J_per_mol_K": 162, "ωB97M-V_Gibbs_energy_at_1_bar_kJ_per_mol": {"298 K": 28, "500 K": -5, "700 K": -37}, "D3(BJ)_dispersion's_part_of_PBE0's_value_kJ_per_mol": 16.5}, "the_broken_bond_in_PBE0-D3(BJ)": {"ligand": "py", "distances_Å": {"Ga–N": 2.16}, "bond_order": 0.4, "relaxed_force_constant_N_per_m": 72, "ligand's_intrinsic_charge_e": 0.25, "ligand's_Bader_charge_e": 0.09, "electronic_energy_to_part_the_unrelaxed_fragments_kJ_per_mol": 100, "their_relaxation_afterwards_kJ_per_mol": {"the rest": -17, "the ligand": -1}}, "ceilings_on_the_rate": {"method": "A rough ceiling, as no path was searched: the equilibrium constant, times the rate at which the two products would rejoin if every collision of hard spheres 5 Å across did so, and at most kT/h. A barrier to rejoining, a change of spin or the need to line up makes the real rate lower, perhaps by powers of ten. It's the forward rate alone, in the high-pressure limit, so a small molecule at a reactor's pressure can be far slower, and a surface far faster. The rates aren't checked against measurements, and an error of 10 kJ/mol changes one 8-fold at 300 °C. The methods share their entropies, whose error can be tenfold too, and isn't in the spread.", "200 °C": {"log10_of_the_rate_per_s": {"ωB97M-V": 9.8, "PBE0-D3(BJ)": 9.9, "r²SCAN-D4": 9.4, "ωB97M(2)": 9.4, "CCSD(T)": 9.2}, "spread_across_methods_in_powers_of_ten": 0.7, "in_ωB97M-V": {"set_by": "the products' parting", "ΔH_kJ_per_mol": 74, "log10_of_the_prefactor_of_exp(−ΔH/RT)_per_s": 18.0}}, "300 °C": {"log10_of_the_rate_per_s": {"ωB97M-V": 11.2, "PBE0-D3(BJ)": 11.3, "r²SCAN-D4": 10.9, "ωB97M(2)": 10.8, "CCSD(T)": 10.7}, "spread_across_methods_in_powers_of_ten": 0.6, "in_ωB97M-V": {"set_by": "the products' parting", "ΔH_kJ_per_mol": 72, "log10_of_the_prefactor_of_exp(−ΔH/RT)_per_s": 17.8}}, "400 °C": {"log10_of_the_rate_per_s": {"ωB97M-V": 12.2, "PBE0-D3(BJ)": 12.2, "r²SCAN-D4": 11.9, "ωB97M(2)": 11.9, "CCSD(T)": 11.8}, "spread_across_methods_in_powers_of_ten": 0.5, "in_ωB97M-V": {"set_by": "the products' parting", "ΔH_kJ_per_mol": 71, "log10_of_the_prefactor_of_exp(−ΔH/RT)_per_s": 17.7}}}, "species": [{"species": "GaMe3(py)", "name": "trimethyl(pyridine)gallium", "formula": "C8H14GaN", "spin": "singlet", "starts_relaxed": {"by the learned potential": 40, "by DFT, until clearly higher": 1}, "in_PBE0-D3(BJ)": {"bonds_to_the_centre": [{"ligand": "Me", "count": 3, "distances_Å": {"Ga–C": 1.984}, "bond_order": 0.84, "relaxed_force_constant_N_per_m": 212, "ligand's_intrinsic_charge_e": -0.36}, {"ligand": "py", "count": 1, "distances_Å": {"Ga–N": 2.16}, "bond_order": 0.4, "relaxed_force_constant_N_per_m": 72, "ligand's_intrinsic_charge_e": 0.25}], "angles_degrees": {"C–Ga–C": [117, 118], "C–Ga–N": [99, 100]}, "centre's_charge_e": {"intrinsic": 0.83, "Bader": 1.38}, "dipole_moment_D": 5.89, "highest_filled_level_eV": -6.53, "orbital_gap_eV": 4.72, "zero_point_energy_kJ_per_mol": 520.2, "entropy_at_298_K_J_per_mol_K": 482, "strongest_harmonic_infrared_bands_[cm⁻¹,km/mol]": [[558, 79], [736, 112], [754, 85], [3030, 69], [3111, 117]], "atoms_Å": "Ga 0.000 0.000 0.000; C 1.025 -1.620 -0.512; H 2.067 -1.358 -0.719; H 1.037 -2.372 0.281; H 0.621 -2.085 -1.415; C 0.262 0.702 1.837; H 1.205 1.252 1.898; H 0.308 -0.094 2.585; H -0.536 1.391 2.123; C -0.421 1.310 -1.430; H -0.752 0.834 -2.357; H -1.177 2.040 -1.125; H 0.483 1.876 -1.673; C -2.994 -0.567 -0.461; C -4.236 -1.152 -0.291; C -4.383 -2.132 0.675; C -3.283 -2.492 1.437; C -2.079 -1.856 1.202; N -1.939 -0.914 0.272; H -2.822 0.205 -1.201; H -5.068 -0.839 -0.909; H -5.342 -2.610 0.834; H -3.352 -3.252 2.203; H -1.188 -2.099 1.769"}}, {"species": "GaMe3", "name": "trimethylgallium (TMGa)", "formula": "C3H9Ga", "spin": "singlet", "starts_relaxed": {"by the learned potential": 16, "by DFT, until clearly higher": 1}, "in_PBE0-D3(BJ)": {"bonds_to_the_centre": [{"ligand": "Me", "count": 3, "distances_Å": {"Ga–C": 1.963}, "bond_order": 0.87, "relaxed_force_constant_N_per_m": 228, "ligand's_intrinsic_charge_e": -0.32}], "angles_degrees": {"C–Ga–C": [119, 120, 121]}, "centre's_charge_e": {"intrinsic": 0.96, "Bader": 1.32}, "dipole_moment_D": 0.02, "highest_filled_level_eV": -7.41, "orbital_gap_eV": 6.9, "zero_point_energy_kJ_per_mol": 279.1, "entropy_at_298_K_J_per_mol_K": 363, "strongest_harmonic_infrared_bands_[cm⁻¹,km/mol]": [[578, 88], [742, 48], [769, 67], [778, 57], [1222, 43]], "atoms_Å": "Ga 0.000 0.000 0.000; C -1.648 0.258 -1.034; H -2.503 -0.160 -0.495; H -1.580 -0.283 -1.982; H -1.853 1.307 -1.251; C 1.175 1.512 0.440; H 2.030 1.514 -0.244; H 1.577 1.424 1.451; H 0.670 2.474 0.342; C 0.517 -1.806 0.576; H 0.737 -1.819 1.646; H -0.250 -2.553 0.368; H 1.435 -2.108 0.063"}}, {"species": "pyridine", "name": "pyridine", "formula": "C5H5N", "smiles": "c1ccncc1", "spin": "singlet"}], "run_times": ["search over shapes, conformers and spins, with the learned potential OrbMol-v2, 3 runs (11 to 24 atoms): 12 to 256 s each on 4 vCPUs (AMD EPYC).", "PBE0-D3(BJ) relaxations and vibrations, in the DFT code (24 atoms): 243 s on 8 vCPUs (AMD EPYC).", "single points in four functionals, with PBE0's charges and bond orders, in the DFT code (24 atoms): 170 s on 8 vCPUs (AMD EPYC).", "PBE0-D3(BJ) relaxations and vibrations, in the DFT code, 2 runs (11 to 13 atoms): 23 to 44 s each on 4 vCPUs (AMD EPYC).", "single points in four functionals, with PBE0's charges and bond orders, in the DFT code, 2 runs (11 to 13 atoms): 44 to 55 s each on 4 vCPUs (AMD EPYC).", "CCSD(T) in a triple-zeta basis, and MP2 in a quadruple-zeta one, in the DFT code (24 atoms): 26 s on one H100.", "CCSD(T) in a triple-zeta basis, and MP2 in a quadruple-zeta one, in the DFT code, 2 runs (11 to 13 atoms): 17 to 19 s each on 16 vCPUs (AMD EPYC).", "PBE0-D3(BJ) single points of the two unrelaxed fragments, in the DFT code (13 atoms): 11 s on 8 vCPUs (AMD EPYC)."]}